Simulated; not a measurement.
{"series": "The ions of RuBrX, in the gas", "what_changes": "the ligand X", "about": "These values are gathered from the members' own records, and the series may have further members that aren't given here. A pair of members is compared in the methods that have both. The methods disagree on it if two put it in opposite orders, each by more than any stated margin, and it's otherwise too close to tell if one is within that margin. Signs are counted likewise. A percentage is null where the mean size is within the margin. Agreement between methods doesn't show that they're right.", "quantities": [{"quantity": "the vertical ionisation energy, in eV", "methods_and_checks": ["Single points in PySCF, in a triple-zeta basis with diffuse functions (quadruple zeta for CCSD(T)), on ωB97X-D3(BJ) structures, with a shared spin–orbit shift and, unless the value is vertical, zero-point energy. A member may never have been made. The check that follows covers only the members that are marked as within it. On 24 measured vertical ionisation energies of transition metals' compounds (d⁰ and d¹⁰ halides and oxides, metallocenes and two carbonyls), ωB97M-V is off by a mean of 0.22 eV (2.3%), which passes the limit of 5% that was set beforehand, as do its trends."], "members": [{"member": "Ru(allyl)Br (X = allyl, allyl)", "ωB97M-V": 8.23, "PBE0-D3(BJ)": 8.06, "r²SCAN-D4": 7.93, "B2GP-PLYP-D3(BJ)": 8.25, "CCSD(T)": 8.21}, {"member": "RuClBr (X = Cl)", "ωB97M-V": 10.08, "PBE0-D3(BJ)": 9.7, "r²SCAN-D4": 9.47, "B2GP-PLYP-D3(BJ)": 9.73, "CCSD(T)": 9.77}, {"member": "RuBr2 (X = Br)", "ωB97M-V": 9.9, "PBE0-D3(BJ)": 9.49, "r²SCAN-D4": 9.27, "B2GP-PLYP-D3(BJ)": 9.5, "CCSD(T)": 9.58}], "agreement": {"margin": 0.05, "all methods": {"on_each_member's_sign": {"agree": 3, "disagree": 0}, "on_each_pair's_order": {"agree": 3, "disagree": 0}}, "PBE0-D3(BJ) against ωB97M-V": {"on_each_member's_sign": {"agree": 3, "disagree": 0}, "on_each_pair's_order": {"agree": 3, "disagree": 0}, "mean_difference": -0.32, "mean_absolute_difference_as_percent_of_the_mean_size": 3.4, "mean_absolute_difference_in_changes_between_members_as_percent_of_their_mean_size": 13.0}, "r²SCAN-D4 against ωB97M-V": {"on_each_member's_sign": {"agree": 3, "disagree": 0}, "on_each_pair's_order": {"agree": 3, "disagree": 0}, "mean_difference": -0.513, "mean_absolute_difference_as_percent_of_the_mean_size": 5.5, "mean_absolute_difference_in_changes_between_members_as_percent_of_their_mean_size": 17.8}, "B2GP-PLYP-D3(BJ) against ωB97M-V": {"on_each_member's_sign": {"agree": 3, "disagree": 0}, "on_each_pair's_order": {"agree": 3, "disagree": 0}, "mean_difference": -0.243, "mean_absolute_difference_as_percent_of_the_mean_size": 2.7, "mean_absolute_difference_in_changes_between_members_as_percent_of_their_mean_size": 22.7}, "CCSD(T) against ωB97M-V": {"on_each_member's_sign": {"agree": 3, "disagree": 0}, "on_each_pair's_order": {"agree": 3, "disagree": 0}, "mean_difference": -0.217, "mean_absolute_difference_as_percent_of_the_mean_size": 2.3, "mean_absolute_difference_in_changes_between_members_as_percent_of_their_mean_size": 16.2}}}, {"quantity": "the adiabatic ionisation energy, in eV", "methods_and_checks": ["Single points in PySCF, in a triple-zeta basis with diffuse functions (quadruple zeta for CCSD(T)), on ωB97X-D3(BJ) structures, with a shared spin–orbit shift and, unless the value is vertical, zero-point energy. A member may never have been made. Each ion has the lowest form that any start reached. Other isomers weren't searched for, and may lie lower. The check that follows covers only the members that are marked as within it. On 23 measured adiabatic ionisation energies of transition metals' compounds (small oxides, carbonyls, Cp compounds and three monofluorides), ωB97M-V is off by a mean of 0.22 eV (2.9%), which passes the limit of 5% that was set beforehand, as do its trends."], "members": [{"member": "Ru(allyl)Br (X = allyl, allyl)", "note": "The methods disagree on the spin of Ru(allyl)Br⁺: the doublet is lower in B2GP-PLYP-D3(BJ), by up to 0.09 eV. The relaxed Ru(allyl)Br⁺ is taken as the quartet in every method.", "ωB97M-V": 7.9, "PBE0-D3(BJ)": 7.78, "r²SCAN-D4": 7.69, "B2GP-PLYP-D3(BJ)": 7.94, "CCSD(T)": 7.91}, {"member": "RuClBr (X = Cl)", "ωB97M-V": 9.59, "PBE0-D3(BJ)": 9.44, "r²SCAN-D4": 9.22, "B2GP-PLYP-D3(BJ)": 9.42, "CCSD(T)": 9.55}, {"member": "RuBr2 (X = Br)", "note": "The methods disagree on the spin of RuBr2⁺: the sextet is lower in r²SCAN-D4, by up to 0.02 eV. The relaxed RuBr2⁺ is taken as the quartet in every method.", "ωB97M-V": 9.41, "PBE0-D3(BJ)": 9.25, "r²SCAN-D4": 9.03, "B2GP-PLYP-D3(BJ)": 9.21, "CCSD(T)": 9.34}], "agreement": {"margin": 0.05, "all methods": {"on_each_member's_sign": {"agree": 3, "disagree": 0}, "on_each_pair's_order": {"agree": 3, "disagree": 0}}, "PBE0-D3(BJ) against ωB97M-V": {"on_each_member's_sign": {"agree": 3, "disagree": 0}, "on_each_pair's_order": {"agree": 3, "disagree": 0}, "mean_difference": -0.143, "mean_absolute_difference_as_percent_of_the_mean_size": 1.6, "mean_absolute_difference_in_changes_between_members_as_percent_of_their_mean_size": 2.4}, "r²SCAN-D4 against ωB97M-V": {"on_each_member's_sign": {"agree": 3, "disagree": 0}, "on_each_pair's_order": {"agree": 3, "disagree": 0}, "mean_difference": -0.32, "mean_absolute_difference_as_percent_of_the_mean_size": 3.6, "mean_absolute_difference_in_changes_between_members_as_percent_of_their_mean_size": 10.1}, "B2GP-PLYP-D3(BJ) against ωB97M-V": {"on_each_member's_sign": {"agree": 3, "disagree": 0}, "on_each_pair's_order": {"agree": 3, "disagree": 0}, "mean_difference": -0.11, "mean_absolute_difference_as_percent_of_the_mean_size": 1.5, "mean_absolute_difference_in_changes_between_members_as_percent_of_their_mean_size": 14.2}, "CCSD(T) against ωB97M-V": {"on_each_member's_sign": {"agree": 3, "disagree": 0}, "on_each_pair's_order": {"agree": 3, "disagree": 0}, "mean_difference": -0.0333, "mean_absolute_difference_as_percent_of_the_mean_size": 0.4, "mean_absolute_difference_in_changes_between_members_as_percent_of_their_mean_size": 4.7}}}, {"quantity": "the adiabatic electron affinity, in eV", "methods_and_checks": ["Single points in PySCF, in a triple-zeta basis with diffuse functions (quadruple zeta for CCSD(T)), on ωB97X-D3(BJ) structures, with a shared spin–orbit shift and, unless the value is vertical, zero-point energy. A member may never have been made. Each ion has the lowest form that any start reached. Other isomers weren't searched for, and may lie lower. The check that follows covers only the members that are marked as within it. On 36 measured adiabatic electron affinities of transition metals' compounds (mostly oxides and carbonyls, with only two halides), ωB97M-V is off by a mean of 0.20 eV (9.8%), which passes the limit of 12% that was set beforehand, as do its trends."], "members": [{"member": "Ru(allyl)Br (X = allyl, allyl)", "ωB97M-V": 1.8, "PBE0-D3(BJ)": 1.68, "r²SCAN-D4": 1.67, "B2GP-PLYP-D3(BJ)": 1.88, "CCSD(T)": 1.88}, {"member": "RuClBr (X = Cl)", "ωB97M-V": 2.82, "PBE0-D3(BJ)": 2.54, "r²SCAN-D4": 2.52, "B2GP-PLYP-D3(BJ)": 2.74, "CCSD(T)": 2.73}, {"member": "RuBr2 (X = Br)", "ωB97M-V": 2.9, "PBE0-D3(BJ)": 2.61, "r²SCAN-D4": 2.58, "B2GP-PLYP-D3(BJ)": 2.8, "CCSD(T)": 2.8}], "agreement": {"margin": 0.05, "all methods": {"on_each_member's_sign": {"agree": 3, "disagree": 0}, "on_each_pair's_order": {"agree": 3, "disagree": 0}}, "PBE0-D3(BJ) against ωB97M-V": {"on_each_member's_sign": {"agree": 3, "disagree": 0}, "on_each_pair's_order": {"agree": 3, "disagree": 0}, "mean_difference": -0.23, "mean_absolute_difference_as_percent_of_the_mean_size": 9.2, "mean_absolute_difference_in_changes_between_members_as_percent_of_their_mean_size": 15.5}, "r²SCAN-D4 against ωB97M-V": {"on_each_member's_sign": {"agree": 3, "disagree": 0}, "on_each_pair's_order": {"agree": 3, "disagree": 0}, "mean_difference": -0.25, "mean_absolute_difference_as_percent_of_the_mean_size": 10.0, "mean_absolute_difference_in_changes_between_members_as_percent_of_their_mean_size": 17.3}, "B2GP-PLYP-D3(BJ) against ωB97M-V": {"on_each_member's_sign": {"agree": 3, "disagree": 0}, "on_each_pair's_order": {"agree": 3, "disagree": 0}, "mean_difference": -0.0333, "mean_absolute_difference_as_percent_of_the_mean_size": 3.5, "mean_absolute_difference_in_changes_between_members_as_percent_of_their_mean_size": 16.4}, "CCSD(T) against ωB97M-V": {"on_each_member's_sign": {"agree": 3, "disagree": 0}, "on_each_pair's_order": {"agree": 3, "disagree": 0}, "mean_difference": -0.0367, "mean_absolute_difference_as_percent_of_the_mean_size": 3.6, "mean_absolute_difference_in_changes_between_members_as_percent_of_their_mean_size": 16.4}}}, {"quantity": "the peak of the total cross section for ionisation by electrons, in Å²", "methods_and_checks": ["The binary-encounter-Bethe (BEB) model, on PySCF's Hartree–Fock orbitals with its threshold moved to DFT's ionisation energy, or on G₀W₀'s levels from ωB97X-D3(BJ). Both have core potentials beyond Ne. On 1 measured peak cross section of a transition metal's compound, BEB on Hartree–Fock's levels is off by 0.30 Å² (2.0%), but that is too few to judge."], "members": [{"member": "Ru(allyl)Br (X = allyl, allyl)", "BEB on Hartree–Fock's levels": 16.2, "BEB on G₀W₀'s levels": 18.9}, {"member": "RuClBr (X = Cl)", "BEB on Hartree–Fock's levels": 11.5, "BEB on G₀W₀'s levels": 13.3}, {"member": "RuBr2 (X = Br)", "BEB on Hartree–Fock's levels": 12.4, "BEB on G₀W₀'s levels": 14.2}], "agreement": {"BEB on G₀W₀'s levels against BEB on Hartree–Fock's levels": {"on_each_member's_sign": {"agree": 3, "disagree": 0}, "on_each_pair's_order": {"agree": 3, "disagree": 0}, "mean_difference": 2.1, "mean_absolute_difference_as_percent_of_the_mean_size": 15.7, "mean_absolute_difference_in_changes_between_members_as_percent_of_their_mean_size": 19.1}}}, {"quantity": "the mean static electronic polarisability, in Å³", "methods_and_checks": ["ωB97M-V without its VV10 term, in PySCF, with all electrons in x2c-TZVPPall and diffuse functions. The polarisability is the electronic part alone, from the dipole in small static fields. The check that follows covers only the members that are marked as within it. On 16 measured polarisabilities (of hydrides, halides, three metallocenes and OsO4), ωB97M-V is off by a mean of 0.31 Å³ (3.6%), which passes the limit of 6% that was set beforehand, as do its trends."], "members": [{"member": "Ru(allyl)Br (X = allyl, allyl)", "ωB97M-V": 14.3}, {"member": "RuClBr (X = Cl)", "ωB97M-V": 11.2}, {"member": "RuBr2 (X = Br)", "ωB97M-V": 12.6}]}]}